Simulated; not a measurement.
{"formula": "Ba2PdGa3Ge4", "space_group": "P-4m2", "property": "plasma frequency and Fermi velocity", "method": {"name": "r²SCAN", "program": "The DFT code and BoltzTraP2 26.3.1", "known_error": "In our tests on 28 metals, its plasma frequencies missed the measured ones by 13% in the median and were mostly too high, most of all in the magnets Fe and FeSn, at 1.7 and 2.6 times the measured."}, "notes": ["BoltzTraP2 interpolated the bands from 600 irreducible k-points. The sums over the Fermi surface are at 300 K, without spin–orbit coupling. The plasma frequency is Drude's, unscreened. All electrons are taken to have one mean free path λ, which isn't calculated. Correlations that make electrons heavier are left out."], "structure": {"cell": {"a": 4.628, "c": 10.398}, "sites": [["Ba", "2g", 0, 0.5, 0.2473], ["Pd", "1a", 0, 0, 0], ["Ga", "1b", 0.5, 0.5, 0], ["Ga", "2g", 0, 0.5, 0.6259], ["Ge", "1c", 0.5, 0.5, 0.5], ["Ge", "1d", 0, 0, 0.5], ["Ge", "2g", 0, 0.5, 0.8776]], "relaxed_in": "r²SCAN", "starting_structure": "a calculated one from the Alexandria database"}, "values": {"plasma_frequency_eV": 3.89, "rms_fermi_velocity_1e5_m_per_s": 6.49, "resistivity_times_mean_free_path_1e-16_ohm_m2": 26.1, "lowest_plasma_frequency_eV": 1.21, "highest_plasma_frequency_eV": 4.68, "resistivity_times_mean_free_path_along_best_axis_1e-16_ohm_m2": 18.8, "resistivity_times_mean_free_path_along_worst_axis_1e-16_ohm_m2": 124}, "ground_state": {"method": "r²SCAN", "program": "dft", "energy_above_hull_meV_per_atom": 93, "magnetic_order": "none"}, "notes_on_the_results": {"notes": ["The plasma frequency is 4.68 eV in the ab plane and 1.21 along c, with a root mean square of 3.89. On their own k-mesh, these sums have 0.31 states per eV and atom at the Fermi level.", "The resistivity times λ is 18.8 × 10⁻¹⁶ Ω m² in the ab plane and 124 along c, with a harmonic mean of 26.1."]}, "run_times": {"this_property": ["r²SCAN single point with band energies (10 atoms, 196 k-points, bands at 42 k-points): 22 s on 4 vCPUs (AMD EPYC).", "r²SCAN single point with band energies, 6 runs (10 atoms, 196 k-points): from 14 s (bands at 105 k-points) to 34 s (bands at 600 k-points) on 16 vCPUs (AMD EPYC), summing to 2.6 min.", "BoltzTraP2, band interpolation and Boltzmann transport, 4 runs (10 atoms, 5 bands): from 6 s (42 irreducible k-points) to 11 s (600 irreducible k-points) on 4 vCPUs (AMD EPYC), summing to 33 s.", "Together these used 46 vCPU-minutes."]}}